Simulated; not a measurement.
{"formula": "ZnCoO3", "space_group": "C2/c", "property": "lattice thermal conductivity", "of": {"temperature_K": 300}, "method": {"name": "the phonons' Boltzmann equation with three-phonon, four-phonon and isotope scattering but none by spins, and wave-like tunnelling between branches, on forces from r²SCAN+U", "program": "The DFT code, phono3py 4.13 and FourPhonon 1.3, with our own scripts for the force constants", "known_error": "In our test of r²SCAN near 300 K on 44 crystals that are bonded in three dimensions, it lay typically 13% above single crystals' measured values and 50% above polycrystals', and one in ten was off by a factor of 2. None of those was a metal or a magnet, or held hydrogen."}, "notes": ["The conductivity is a mean over directions, for the perfect lattice as it is at 0 K, whether or not that survives to this temperature.", "The force constants were fitted to the forces in 70 randomly displaced supercells, with Born charges found by perturbation theory with PBEsol+U, on the crystal as relaxed in that, with a U of 3.32 eV on Co.", "The forces are those of the antiferromagnetic state that was calculated, at 0 K. Heat that the spins carry is left out, and so is their scattering of phonons. That scattering would lower the lattice's part, above all where the spins are disordered. In our test at 300 K, MnF₂, MnO and MnTe, and NiO and Fe₂O₃ with a U, came out at 0.7 to 1.4 times their measured conductivities, but Cr₂O₃ at 3.4 times.", "The strongest bonds set the cubic forces' share, which says little of a loosely held atom.", "The carriers' medians are weighted by the heat that each mode carries, and that of the free path needn't be the product of the other two. These medians follow whichever modes still carry the heat, so more scattering can raise them.", "Branches are counted from the lowest at each wavevector.", "The phonons' mesh has 350 wavevectors, and a listed mode's share of the heat is that of all its equivalent wavevectors together. The modes nearest Γ also stand for the longer waves that the mesh misses, so their shares, and those of the lowest frequencies, depend on the mesh.", "Tunnelling between branches is in the conductivity, and is left out of the shares of the heat and of the medians.", "The crystal is taken as perfectly ordered, and any mixing of its elements on one kind of site, as in a solid solution, would usually lower the conductivity, and greatly if their masses differ widely.", "An element's sites are numbered in the order in which the structure lists them.", "The heat capacity and the diffusivity too are the vibrations' alone.", "Wavevectors q are in the reciprocal axes of the conventional cell.", "The remaining notes are on the crystal's structure and ground state.", "In our tests on oxides, the gap in r²SCAN with a U missed measured ones by 0.5 eV on average, and was about as often too wide as too narrow.", "r²SCAN+U can choose the wrong magnetic order, or give one to a crystal that really has none."], "caution": "Some of these results are doubtful; see the notes after them.", "structure": {"cell": {"a": 9.436, "b": 8.481, "c": 5.037, "beta": 97.37}, "sites": [["Zn", "8f", 0.1846, 0.0947, 0.3048], ["Co", "4e", 0, 0.411, 0.25], ["Co", "4e", 0, 0.7542, 0.25], ["O", "8f", 0.1018, 0.418, 0.6086], ["O", "8f", 0.1023, 0.2671, 0.0946], ["O", "8f", 0.1272, 0.1075, 0.6535]], "relaxed_in": "r²SCAN+U (U = 2.3 eV on Co)", "starting_structure": "a calculated one from the Materials Project"}, "values": {"conductivity_W_per_m_K": 11, "conductivity_by_axis_W_per_m_K": {"a": 7.4, "b": 12, "c": 14}, "isotopically_pure_conductivity_W_per_m_K": 11, "conductivity_in_100_nm_grains_W_per_m_K": 5.4, "conductivity_by_axis_within_one_100_nm_grain_W_per_m_K": {"a": 3.4, "b": 5.5, "c": 7.2}, "frequency_below_which_heat_is_carried_in_100_nm_grains_cm-1": {"50%": 73, "90%": 212}, "percent_of_heat_by_the_lowest_three_branches_in_100_nm_grains": 74, "lattice_thermal_diffusivity_mm2_per_s": 3.6, "isochoric_heat_capacity_MJ_per_m3_K": 3.01, "heat_carriers": {"median_free_path_nm": 110, "median_speed_km_per_s": 3.4, "median_lifetime_ps": 27, "percent_of_heat_capacity_that_carries_half_the_heat": 0.46}, "frequency_below_which_heat_is_carried_cm-1": {"50%": 58, "90%": 124}, "percent_of_heat_by_frequency_cm-1": {"0 to 50": 40, "50 to 75": 31, "75 to 100": 16, "100 to 125": 3, "125 to 150": 2, "150 to 175": 2, "175 to 200": 1, "200 to 225": 1, "over 225": 4}, "percent_of_heat_by_branch": {"1": 28, "2": 39, "3": 21, "4": 2, "5": 1, "6": 1, "7 to 60": 9}, "modes_that_carry_the_most_heat": [{"branch": 2, "at": "q = (0, 1/5, 0)", "equivalent_wavevectors": 2, "frequency_cm-1": 34, "speed_km_per_s": 4.3, "lifetime_ps": 130, "percent_of_heat": 4.7}, {"branch": 2, "at": "q = (1/5, 1/5, 0)", "equivalent_wavevectors": 4, "frequency_cm-1": 37, "speed_km_per_s": 4.0, "lifetime_ps": 71, "percent_of_heat": 3.9}, {"branch": 3, "at": "q = (1/5, 0, 0)", "equivalent_wavevectors": 2, "frequency_cm-1": 45, "speed_km_per_s": 6.1, "lifetime_ps": 59, "percent_of_heat": 3.8}, {"branch": 2, "at": "q = (0, 0, 1/7)", "equivalent_wavevectors": 2, "frequency_cm-1": 39, "speed_km_per_s": 4.1, "lifetime_ps": 73, "percent_of_heat": 3.0}, {"branch": 3, "at": "q = (0, 1/5, 0)", "equivalent_wavevectors": 2, "frequency_cm-1": 58, "speed_km_per_s": 7.1, "lifetime_ps": 30, "percent_of_heat": 2.9}, {"branch": 3, "at": "q = (0, 0, 1/7)", "equivalent_wavevectors": 2, "frequency_cm-1": 67, "speed_km_per_s": 6.2, "lifetime_ps": 27, "percent_of_heat": 2.7}, {"branch": 3, "at": "q = (1/5, 1/5, 0)", "equivalent_wavevectors": 4, "frequency_cm-1": 67, "speed_km_per_s": 6.1, "lifetime_ps": 20, "percent_of_heat": 2.4}, {"branch": 3, "at": "q = (0, 1/5, 1/7)", "equivalent_wavevectors": 4, "frequency_cm-1": 89, "speed_km_per_s": 6.2, "lifetime_ps": 16, "percent_of_heat": 2.3}], "heat_capacity_weighted_anharmonic_linewidth_percent_of_frequency": 1.3, "cubic_forces_at_classical_thermal_displacements_percent_of_harmonic": 15, "four_phonon_percent_of_heat_carrying_phonons_scattering": 7, "tunnelling_percent_of_conductivity": 3}, "ground_state": {"method": "r²SCAN+U", "program": "dft", "energy_above_hull_meV_per_atom": 164, "magnetic_order": "antiferromagnetic"}, "notes_on_the_results": {"notes": ["Those differ slightly, which adds to the error of any difference between the runs, and can by itself fail a check.", "The conductivity would be 7% higher without four-phonon scattering, and unchanged in the relaxation-time approximation.", "Our own correction for the longest sound waves, which phono3py's mesh samples poorly, gives 19% of the conductivity.", "The grains' walls are taken to scatter every phonon. The conductivity in grains includes 0.31 W/(m K) of tunnelling, which was calculated again with the walls' scattering added to the modes' widths. The values by axis within one grain include tunnelling.", "By the fitted force constants, the lowest optical mode at Γ is 94 cm⁻¹, with 80% of its kinetic energy on Zn and 11% on O; and the lowest mode of the waves that double the cell, at the zone-boundary point q = (1, 0, 0), is 54 cm⁻¹, moving the atoms mostly along b, with 40% of its kinetic energy on Zn, 34% on Co (18% on Co2 and 16% on Co1) and 26% on O. A mode can be low because its atoms are heavy, so these shares needn't show which atom is held most loosely.", "A separate calculation of its harmonic spectrum, by frozen waves, found no imaginary mode at its own wavevectors.", "The remaining notes are on the crystal's structure and ground state.", "Another structure of this formula, one from the Materials Project in space group P-1, lies 22 meV per atom below the crystal."]}, "run_times": {"this_property": ["Drawing of randomly displaced supercells: 2 s on 4 vCPUs (AMD EPYC).", "r²SCAN+U single point, 74 runs (spin-polarised): from 25 s (60 atoms, 12 k-points) to 2.5 min (100 atoms, 12 k-points) on 16 vCPUs, summing to 76 min.", "PBEsol+U single point, 8 runs (20 atoms, spin-polarised): from 9 s (30 k-points, light settings) to 40 s (48 k-points) on 4 vCPUs, summing to 3.3 min.", "PBEsol+U single point, 2 runs (20 atoms, spin-polarised): 27 s (192 k-points) and 55 s (256 k-points) on 16 vCPUs.", "PBEsol+U search for the lowest filling of the orbitals, 2 runs (20 atoms, 12 k-points, spin-polarised, light settings): 16 to 55 s each on 4 vCPUs (Intel Xeon).", "PBEsol+U single point, 2 runs (20 atoms, spin-polarised): 53 s (30 k-points, light settings) and 86 s (48 k-points) on 4 vCPUs (Intel Xeon).", "PBEsol+U relaxation (20 atoms, 90 k-points, spin-polarised, 6 steps): 23 s on 16 vCPUs (AMD EPYC).", "PBEsol+U single point with band energies, 2 runs (20 atoms, 192 k-points, spin-polarised): 22 s (bands at 5 k-points) and 52 s (bands at 216 k-points) on 16 vCPUs (AMD EPYC).", "PBEsol+U DFPT permittivity and Born charges with their ground state (20 atoms, 192 k-points, further k-points of its own for the field's response, spin-polarised): 3.5 min on 16 vCPUs (Intel Xeon).", "phono3py and FourPhonon, phonon Boltzmann transport with three-phonon scattering and randomly sampled four-phonon processes, after a fit of force constants to given forces (20 atoms, 350 three-phonon q-points): 5.4 min on 16 vCPUs (Intel Xeon).", "Together these used 24 vCPU-hours."]}}